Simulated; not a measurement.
{"formula": "La6PdAg", "space_group": "I4/mmm", "property": "plasma frequency and Fermi velocity", "method": {"name": "r²SCAN", "program": "The DFT code and BoltzTraP2 26.3.1", "known_error": "In our tests on 28 metals, its plasma frequencies missed the measured ones by 13% in the median and were mostly too high, most of all in the magnets Fe and FeSn, at 1.7 and 2.6 times the measured."}, "notes": ["BoltzTraP2 interpolated the bands from 1391 irreducible k-points. The sums over the Fermi surface are at 300 K, without spin–orbit coupling. The plasma frequency is Drude's, unscreened. All electrons are taken to have one mean free path λ, which isn't calculated. Correlations that make electrons heavier are left out.", "These are the figures of the magnetic order that is given, and can change much with that order.", "The remaining notes are on the crystal's structure and ground state.", "r²SCAN can give a metal moments that are too large, or that the real one lacks, and can choose the wrong order."], "values": {"plasma_frequency_eV": 2.92, "rms_fermi_velocity_1e5_m_per_s": 2.86, "resistivity_times_mean_free_path_1e-16_ohm_m2": 18.3, "lowest_plasma_frequency_eV": 2.86, "highest_plasma_frequency_eV": 2.95, "resistivity_times_mean_free_path_along_best_axis_1e-16_ohm_m2": 16.9, "resistivity_times_mean_free_path_along_worst_axis_1e-16_ohm_m2": 22.0}, "structure": {"cell": {"a": 5.37, "c": 17.778}, "sites": [["La", "4e", 0, 0, 0.25], ["La", "8g", 0, 0.5, 0.1018], ["Pd", "2a", 0, 0, 0], ["Ag", "2b", 0, 0, 0.5]], "relaxed_in": "r²SCAN", "starting_structure": "a calculated one from the Alexandria database"}, "ground_state": {"method": "r²SCAN", "program": "dft", "energy_above_hull_meV_per_atom": 43, "magnetic_order": "antiferromagnetic"}, "notes_on_the_results": {"notes": ["The plasma frequency is 2.95 eV in the ab plane and 2.86 along c, with a root mean square of 2.92. On their own k-mesh, these sums have 1.29 states per eV and atom at the Fermi level.", "The resistivity times λ is 16.9 × 10⁻¹⁶ Ω m² in the ab plane and 22.0 along c, with a harmonic mean of 18.3."]}, "run_times": {"this_property": ["r²SCAN single point with band energies, 10 runs (8 atoms, 392 k-points, spin-polarised): from 40 s (bands at 38 k-points) to 2.3 min (bands at 320 k-points) on 16 vCPUs (AMD EPYC), summing to 18 min.", "BoltzTraP2, band interpolation and Boltzmann transport, 5 runs (8 atoms, 14 bands): from 4 s (38 irreducible k-points) to 20 s (1,391 irreducible k-points) on 4 vCPUs (Intel Xeon), summing to 43 s.", "Together these used 4.8 vCPU-hours."]}}